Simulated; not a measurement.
{"formula": "AuSiTe", "space_group": "C2/m", "property": "optical response and colour of a metal", "method": {"name": "r²SCAN+rVV10", "program": "dft", "known_error": "In our tests on 21 metals, its reflectance near 633 nm missed the measured one by 4 percentage points in the median, but by 19 to 28 in copper, TiN and AuAl₂, and in an earlier test by 38 in VN."}, "notes": ["The spectrum is that of independent particles, without local fields or spin–orbit coupling. The free electrons' damping isn't calculated, but taken as 0.1 eV. The transitions between bands are smeared by 0.1 eV, and their lifetimes, which would smooth peaks and dips, are left out.", "r²SCAN+rVV10 puts the filled d bands of Au too high, so any transitions from them begin too low, in a true metal by some tenths of an eV. Local fields would change ε most for light polarised perpendicular to its layers.", "The lowest plasmon is taken as the first energy at which ε₁ rises through zero with an ε₂ under 2, or under 5 if that zero is sharp. The strongest peak of energy loss can lie far higher. Over 8 eV ε₁ often grazes zero, so the plasmon can be many eV wide, and another zero could have counted. Its energy hasn't been tested against measurement."], "values": {"unscreened_plasma_energy_of_free_electrons_eV": 5.33, "least_unscreened_plasma_energy_over_polarisations_eV": 1.96, "polarisation_of_plasmon_and_onset": "in the direction in which the crystal conducts best", "lowest_plasmon_eV": 16.73, "interband_onset_eV": null, "reflectance_percent": {"450 nm": 49, "550 nm": 45, "633 nm": 46, "650 nm": 46}, "permittivity_at_633_nm": {"ε1": 6.4, "ε2": 11}, "dip_in_reflectance": {"wavelength_nm": 530, "reflectance_percent": 44}, "interband_ε2": {"0.5 eV": 16, "0.75 eV": 7.7, "1 eV": 1.4, "1.25 eV": 2.0, "1.5 eV": 3.6, "2 eV": 10, "3 eV": 12, "5 eV": 7.2}, "colour_CIELAB": {"L*": 73, "a*": 3, "b*": -3, "C*": 4}, "sunlight_absorbed_by_an_opaque_piece_percent": 49, "daylight_through_a_10_nm_film_percent": 32, "width_of_hyperbolic_range_eV": 1.02, "absorption_of_a_small_sphere_in_water_um2_per_um3": {"400 to 700 nm": 11, "700 to 1350 nm": 2.7}, "mean_interband_ε2_from_800_to_2500_nm": 4.9}, "structure": {"cell": {"a": 11.581, "b": 3.179, "c": 9.44, "beta": 123.65}, "sites": [["Au", "4i", 0.2193, 0, 0.3363], ["Si", "4i", 0.1121, 0, 0.6222], ["Te", "4i", 0.0643, 0, 0.8568]], "relaxed_in": "r²SCAN+rVV10", "starting_structure": "a calculated one from the Alexandria database"}, "ground_state": {"method": "r²SCAN+rVV10", "program": "dft", "energy_above_hull_meV_per_atom": 64, "magnetic_order": "none"}, "notes_on_the_results": {"notes": ["A reflectance is a flat surface's at normal incidence, and the colour is that of its mirror reflection in daylight. They and ε are means over polarisations. The film is free-standing, and the sunlight is AM1.5G. The sphere is far smaller than the wavelength, and a value for a range is a mean over photon energy. The dip is the lowest clear local minimum from 390 to 750 nm, and its place is only rough.", "The crystal is so anisotropic that the film is calculated from the whole tensor of ε, and not from its mean. The film's value is the daylight that passes through flat grains which are much wider than the wavelength, averaged over all their orientations, for unpolarised light that falls face on. A single crystal 10 nm thick would pass 28 to 37%, depending on its orientation. A film whose grains are far smaller than its thickness would pass 33%, by Bruggeman's effective medium. We haven't tested either model of the grains against a measured film, and grains of a size between them can give a value outside both.", "The free electrons' plasma energy is 5.33 eV (8.4 along b, 3.4 at 19° from a and 2.0 at 53° from c). The plasmon is given for light polarised in the direction in which the crystal conducts best. That polarisation's ε₁ first rises through zero at 5.75 eV, but with an ε₂ of 4.2 that is too damped to count as a plasmon. With such a loss a zero counts only if its width is under a fifth of its energy, and this one's width is 5.21 eV. The lowest zero that is sharp, or has little loss, is the plasmon at 16.73 eV.", "Up to 8 eV, the mean ε₂ of the transitions between bands has a local peak of 16 at 3.5 eV. For light polarised in the direction in which the crystal conducts best, the ε₂ of the transitions between bands is already over 1 at 0.3 eV, the lowest energy that is looked at, so no onset is given. A clear window, in which it stays under 1 just above the plasmon, is looked for only where the plasmon lies under 5 eV.", "At 633 nm, by axis, ε is −7.9 + 14i along b, 12 + 11i perpendicular to the bc plane and 15 + 7.7i along c. Depending on the polarisation, the reflectance runs from 37 to 62%, a contrast of 24 points by the unrounded values.", "Between 0.5 and 5 eV, a small sphere of it in water absorbs with its most prominent peak at 0.92 eV, where its cross-section for each volume is 7.5 μm² per μm³ and ε is −2.2 + 4.3i for the polarisation that absorbs most. By 5 eV that cross-section has risen further, to 74. The sphere's plasmon needs ε₁ near −3.5 and a small ε₂.", "From 0.76 eV to 1.78 eV the crystal is hyperbolic: ε₁ is negative for one polarisation and positive for another, and in both larger in size than ε₂. The loss matters least at 1.05 eV, where ε is −62 + 7.7i along b and 9.5 + 0.94i at 52° from c. Its lower end is set by the positive ε₁, and just beyond it ε is 3.9 + 4.2i at 50° from c. Its upper end is set by the negative ε₁, and just beyond it ε is −8.3 + 8.4i along b."]}, "run_times": {"this_property": ["r²SCAN+rVV10 single point with independent-particle optics (6 atoms, 450 k-points, 41 empty bands): 24 min on 4 vCPUs (AMD EPYC)."]}}